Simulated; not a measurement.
{"formula": "Y2AuGa8", "space_group": "P4/mmm", "property": "relaxed structure and formation energy", "method": {"name": "r²SCAN", "program": "dft", "known_error": "On alloys and other crystals with few anions or none in our tests, it missed measured formation enthalpies by 0.05 eV per atom and volumes by 1.5% on average. Its competing phases and elements may have used any of our builds. Put on one zero, their energies agreed within 0.13 meV per atom in nine of ten, but about one magnetic run in fifty ended in another state."}, "notes": ["A learned potential took the relaxation's first steps, and DFT finished it. No distortion of lower symmetry was looked for, except any that an order of spins or orbitals brings, so the crystal may be unstable against one.", "The values with spin–orbit coupling rest on a further run, with no atom moved. All the others leave it out.", "The hull is built from a list of measured and predicted phases of these elements, in the same method. Most of those were relaxed by a learned potential and then loosely by DFT, which in a few left the potential's cell as it was.", "In our tests the cohesive energies of 22 transition metals missed by 0.4 eV per atom on average, and a compound carries its elements' errors in proportion.", "The states at the Fermi level are averaged over about 0.1 eV.", "A label such as Ga1 counts that element's sites, in the structure's order.", "The formation energy is relative to hcp Y (ferromagnetic in r²SCAN, unlike the real metal; the moments lower that metal by about 40 meV per Y atom), fcc Au and α-Ga.", "Our list of phases has no other structure of this formula, so none was compared."], "values": {"formation_energy_eV_per_atom": -0.415, "energy_above_hull_meV_per_atom": 82, "cohesive_energy_eV_per_atom": 3.54, "band_gap_eV": 0.0, "states_at_fermi_level_per_eV_per_atom": 0.34, "unenhanced_sommerfeld_coefficient_mJ_per_K2_per_mol_of_atoms": 0.8, "density_g_per_cm3": 7.34, "volume_Å3_per_atom": 19.18, "magnetic_order": "none", "formation_energy_with_spin_orbit_eV_per_atom": -0.422, "band_gap_with_spin_orbit_eV": 0.0, "states_at_fermi_level_with_spin_orbit_per_eV_per_atom": 0.34, "dimensions_of_bonding": 3, "is_polar": false, "nearest_neighbours_Å": {"Au–Ga": 2.63, "Ga–Ga": 2.91, "Y–Ga": 2.98}, "neighbours": {"Y": "12 Ga (4 at 2.98, 4 at 3.00 and 4 at 3.08 Å)", "Au": "8 Ga at 2.63 Å [cube]", "Ga1": "4 Y at 3.00 Å and 8 Ga (4 at 3.06 and 4 at 3.08 Å) [cuboctahedron]", "Ga2": "8 Ga (4 at 2.91 and 4 at 3.06 Å) and 4 Y at 3.08 Å [cuboctahedron]", "Ga3": "2 Au at 2.63 Å (112° apart), 7 Ga (2 at 2.91, 1 at 2.94 and 4 at 3.08 Å) and 2 Y at 2.98 Å"}, "shortest_distances_of_other_pairs_Å": {"Y–Au": 3.5}, "lowest_mixture_of_other_formulas": [{"formula": "YAuGa3", "space_group": "I4mm", "share_of_atoms": 0.455, "formation_energy_eV_per_atom": -0.614, "structure_is_by_analogy": true}, {"formula": "YGa6", "space_group": "P4/nbm", "share_of_atoms": 0.446, "formation_energy_eV_per_atom": -0.345, "structure_is_from": "the Materials Project"}, {"formula": "Y3Ga8", "space_group": "C2/m", "share_of_atoms": 0.1, "formation_energy_eV_per_atom": -0.64, "structure_is_by_analogy": true}], "energy_above_that_mixture_meV_per_atom": 82}, "structure": {"cell": {"a": 4.355, "c": 11.125}, "sites": [["Y", "2g", 0, 0, 0.3146], ["Au", "1a", 0, 0, 0], ["Ga", "2e", 0, 0.5, 0.5], ["Ga", "2h", 0.5, 0.5, 0.3061], ["Ga", "4i", 0, 0.5, 0.1322]], "relaxed_in": "r²SCAN", "before_relaxation": {"source": "a calculated one from the Alexandria database", "space_group": "P4/mmm", "cell": {"a": 4.393, "c": 11.268}, "sites": [["Y", "2g", 0, 0, 0.3127], ["Au", "1a", 0, 0, 0], ["Ga", "2e", 0, 0.5, 0.5], ["Ga", "2h", 0.5, 0.5, 0.3094], ["Ga", "4i", 0, 0.5, 0.1338]]}}, "notes_on_the_results": {"notes": ["No moments survive from a start with parallel spins."]}, "run_times": {"relaxation_and_ground_state": ["The learned potential PET-MAD, first guess at the structure, which DFT may not use (11 atoms): 9 s on 4 vCPUs (AMD EPYC).", "r²SCAN single point, 4 runs (11 atoms): from 9 s (144 k-points, light settings) to 19 s (384 k-points) on 4 vCPUs (AMD EPYC), summing to 58 s.", "r²SCAN relaxation, 2 runs (11 atoms): 9 s (196 k-points, 5 steps) and 11 s (384 k-points, 4 steps) on 16 vCPUs (AMD EPYC).", "r²SCAN single point with band energies (11 atoms, 256 k-points, bands at 121 k-points): 11 s on 16 vCPUs (AMD EPYC).", "r²SCAN single point with density of states (11 atoms, 147 k-points, 1,176-point k-mesh for the density of states): 8 s on 16 vCPUs (AMD EPYC).", "r²SCAN+SOC single point with density of states (11 atoms, 147 k-points, 1,176-point k-mesh for the density of states): 26 s on 16 vCPUs (AMD EPYC).", "Together these used 22 vCPU-minutes."]}}